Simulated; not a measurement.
{"formula": "C15H12CoN6O3", "space_group": "P-1", "property": "orbital make-up of the electronic states", "method": {"name": "r²SCAN+rVV10, with Löwdin's projections of the states", "program": "our DFT code", "known_error": "In our tests on 61 crystals, our DFT code and VASP agreed within 0.05 eV on a centre and 1 point on a share nine times in ten, but another choice of orbitals often changes a share by 10 to 60% of itself, and typically moves a centre by 0.1 eV, or by 0.3 for an early metal's d and 0.7 for a metal's p."}, "notes": ["Our DFT code projects the states on free atoms' orbitals, made orthogonal by Löwdin's method, and our own script averages over energy, so counts and shares are approximate.", "A shell's centre is the mean energy of the middle 80% of its filled states, over all its element's atoms, and its marks are the means around their 10% and 90% points. Its count includes its share of the bonds, so a formally empty shell has one too.", "Energies are from the valence-band top, and states are counted down to −12 eV. A shell may have gaps between its marks, so its centre is a mean and needn't be a level. Weight in a distant band can pull a mark far out, and the centre too.", "The shares of the highest filled and the lowest empty state are means over any states that are degenerate with them. Those within 0.3 eV can differ, since a flatter band nearby can outweigh that state.", "The rest of the states lies in shells that aren't named, such as most elements' outer s, or in no orbital, as between the atoms. Most metals' empty p shells aren't projected on, so their neighbours' counts and shares take in part of that weight.", "The remaining notes are on the crystal's structure and ground state.", "Without a U, the gap in r²SCAN+rVV10 of a compound with moments on an open d shell can be several times too narrow.", "r²SCAN+rVV10 can choose the wrong magnetic order, or give one to a crystal that really has none."], "caution": "Some of these results are doubtful; see the notes after them.", "structure": {"cell": {"a": 7.628, "b": 8.645, "c": 12.262, "alpha": 88.54, "beta": 82.25, "gamma": 87.67}, "sites": [["Co", "1a", 0, 0, 0], ["Co", "1g", 0, 0.5, 0.5], ["C", "2i", 0.032, 0.3635, 0.2635], ["C", "2i", 0.0842, 0.1523, 0.5755], ["C", "2i", 0.1271, 0.0175, 0.7423], ["C", "2i", 0.1628, 0.6967, 0.1024], ["C", "2i", 0.1549, 0.023, 0.6271], ["C", "2i", 0.2728, 0.9142, 0.5706], ["C", "2i", 0.3096, 0.2283, 0.9752], ["C", "2i", 0.3517, 0.9517, 0.2892], ["C", "2i", 0.3685, 0.8526, 0.4768], ["C", "2i", 0.3846, 0.4099, 0.3993], ["C", "2i", 0.3914, 0.7914, 0.5793], ["C", "2i", 0.4213, 0.8482, 0.3631], ["C", "2i", 0.4251, 0.6859, 0.7599], ["C", "2i", 0.4461, 0.2602, 0.6777], ["C", "2i", 0.4769, 0.6878, 0.646], ["O", "2i", 0.0668, 0.5445, 0.6529], ["O", "2i", 0.189, 0.8275, 0.0293], ["O", "2i", 0.1668, 0.1614, 0.0465], ["N", "2i", 0.0262, 0.2636, 0.5364], ["N", "2i", 0.1049, 0.0152, 0.8379], ["N", "2i", 0.266, 0.4877, 0.4386], ["N", "2i", 0.2962, 0.0375, 0.2267], ["N", "2i", 0.3334, 0.3492, 0.7088], ["N", "2i", 0.3758, 0.6875, 0.8536], ["H", "2i", 0.0762, 0.2567, 0.3022], ["H", "2i", 0.0678, 0.6193, 0.0754], ["H", "2i", 0.0509, 0.664, 0.7986], ["H", "2i", 0.155, 0.4749, 0.6826], ["H", "2i", 0.1484, 0.4233, 0.2242], ["H", "2i", 0.2129, 0.1195, 0.1133], ["H", "2i", 0.1129, 0.7384, 0.1842], ["H", "2i", 0.2891, 0.6332, 0.1053], ["H", "2i", 0.2598, 0.7884, 0.9615], ["H", "2i", 0.2546, 0.2859, 0.907], ["H", "2i", 0.3734, 0.312, 0.0204], ["H", "2i", 0.4075, 0.139, 0.9429]], "relaxed_in": "r²SCAN+rVV10", "starting_structure": "a measured one from the Crystallography Open Database"}, "values": {"filled_shells": {"Co 3d": {"electrons_per_atom": 7.2, "centre_eV": -2.26, "lower_mark_eV": -5.9, "upper_mark_eV": -0.5}, "C 2p": {"electrons_per_atom": 2.6, "centre_eV": -6.28, "lower_mark_eV": -10.9, "upper_mark_eV": -2.7}, "O 2p": {"electrons_per_atom": 4.5, "centre_eV": -5.35, "lower_mark_eV": -8.8, "upper_mark_eV": -2.3}, "N 2p": {"electrons_per_atom": 3.6, "centre_eV": -4.78, "lower_mark_eV": -6.9, "upper_mark_eV": -2.4}, "H 1s": {"electrons_per_atom": 0.5, "centre_eV": -5.85, "lower_mark_eV": -8.8, "upper_mark_eV": -2.8}}, "shares_within_0.3_eV_of_the_valence_band_top_percent": {"C 2p": 46, "N 2p": 32, "Co 3d": 19, "O 2p": 1, "the rest": 2}, "shares_within_0.3_eV_of_the_conduction_band_bottom_percent": {"Co 3d": 88, "C 2p": 5, "O 2p": 4, "N 2p": 1, "H 1s": 1, "the rest": 1}, "shares_of_the_highest_filled_state_percent": {"C 2p": 39, "Co 3d": 30, "N 2p": 28, "O 2p": 1, "the rest": 1}, "shares_of_the_lowest_empty_state_percent": {"Co 3d": 86, "C 2p": 8, "O 2p": 3, "N 2p": 1, "the rest": 1}, "other_spins_edge_below_the_valence_band_top_eV": 0.05, "other_spins_edge_above_the_conduction_band_bottom_eV": 1.61, "top_and_bottom_have_opposite_spins": false}, "ground_state": {"method": "r²SCAN+rVV10", "program": "our DFT code", "energy_above_hull_meV_per_atom": 384, "magnetic_order": "ferromagnetic", "kind_of_order_is_decided_in_this_method": false}, "notes_on_the_results": {"notes": ["What a shell has below the lowest energy that is counted, as in the 2s bands of N, O and F, is left out, so its count can be short. That limit may run through a band here, so the marks and centres of C 2p may depend on it.", "The remaining notes are on the crystal's structure and ground state.", "Its volume ends 6% smaller than in the measured structure from which it began. The calculation leaves out thermal and zero-point expansion.", "The magnetic order is undecided, since the lowest states are too close to rank with confidence. The spins lie 7.4 Å or more apart and hardly couple, so they would be paramagnetic at all but the lowest temperatures."]}, "run_times": {"this_property": ["Our DFT code, r²SCAN+rVV10 single point with density of states (74 atoms, 36 k-points, 280-point k-mesh for the density of states, spin-polarised): 9.1 min on 16 vCPUs (AMD EPYC)."]}}